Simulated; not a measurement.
{"formula": "SbI3", "space_group": "R-3", "property": "relaxed structure and ground state", "method": {"name": "B3LYP", "program": "dft", "in_general": "The crystal is relaxed with density functional theory in a plane-wave PAW code, using B3LYP, a hybrid functional that was fitted to molecules, with a fifth of exact exchange, with spin. DFT starts from a learned potential's guess (PET-MAD or PET-OMat) where that lies near the starting structure, and from the starting structure too where the guess goes far. A few collinear magnetic orders are tried wherever a moment survives, and the relaxation keeps the starting symmetry unless such an order lowers it. All this is at 0 K, for perfectly ordered crystals, without zero-point energy, spin–orbit coupling, a Hubbard U or long-range dispersion forces. Here r²SCAN relaxes each crystal first and searches its magnetic orders. B3LYP then relaxes it again on a coarser k-mesh, and its energy is corrected to the usual mesh by the change that r²SCAN shows between the two. In HSE06, where we tested it, that leaves an error of about 2 meV per atom in an insulator, and up to 20 in a metal. Where both functionals give a crystal no moments and a gap of over 0.15 eV, and r²SCAN shows that the coarser mesh displaces its structure, that is corrected in the same way.", "caveats": ["Spin–orbit coupling, which is left out, may narrow this gap. In our tests on 207 iodides, pooled over methods from PBE and r²SCAN to hybrids and G₀W₀, it took 0.2 eV off the gap in the median, and up to 0.5."]}, "caution": "Some of these results are doubtful; see the notes after them.", "structure": {"cell": {"a": 8.518, "c": 32.812}, "sites": [["Sb", "6c", 0, 0, 0.1847], ["I", "18f", 0.0508, 0.3777, 0.8929]], "relaxed_in": "B3LYP", "starting_structure": "a measured one from the Crystallography Open Database", "before_relaxation": {"space_group": "R-3", "cell": {"a": 7.48, "c": 20.9}, "sites": [["Sb", "6c", 0, 0, 0.182], ["I", "18f", 0.002, 0.3415, 0.9195]]}}, "values": {"volume_Å3_per_atom": 85.92, "density_g_per_cm3": 2.43, "band_gap_eV": 3.77, "least_direct_gap_eV": 3.79, "magnetic_order": "none"}, "measured": ["The calculation began from the structure of COD 8104286 (Zeitschrift für Kristallographie 123, 67, 1966)."], "notes_on_the_results": {"notes": ["Relaxed SbI₃: space group R-3, 8 atoms in the primitive cell, 85.92 Å³ per atom, 2.43 g/cm³", "Neighbours: Sb has 3 I at 2.79 Å [SbI₃ trigonal pyramid]. I has 1 Sb at 2.79 Å.", "The strongest bonds, judged by their lengths, form separate SbI₃ groups, and the shortest contact between those is Sb–I at 3.95 Å.", "DFT ends in this structure both from the starting structure and from a learned potential's guess.", "Elemental Sb couldn't be calculated in B3LYP, so there is no formation energy.", "Magnetism: no moments.", "r²SCAN had relaxed the crystal to 44.35 Å³ per atom.", "Band gap (B3LYP): 3.77 eV, indirect, from a point near k = (0.11, 0.11, 1.33) to the zone-boundary point k = (0, 0, 1.5). At their nearest, the two edges' k-points lie 0.17 Å⁻¹ apart. The least direct gap is 3.79 eV, at the zone-boundary point k = (0, 0, 1.5). Spin–orbit coupling, which is left out, may narrow this gap. In our tests on 207 iodides, pooled over methods from PBE and r²SCAN to hybrids and G₀W₀, it took 0.2 eV off the gap in the median, and up to 0.5. On this structure r²SCAN's gap is 2.94 eV, and its least direct gap is 2.96 eV. Here k is in the reciprocal axes of the conventional cell."], "on_the_method": {"caveats": ["Its layers, chains or molecules are all but unbound in this functional, so its volume probably depends on where the relaxation stopped."]}}, "run_times": {"this_calculation": ["r²SCAN single point, 4 runs (8 atoms): from 13 s (16 k-points) to 28 s (81 k-points) on 4 vCPUs, summing to 83 s.", "r²SCAN relaxation, 3 runs (8 atoms): from 22 s (25 k-points, 4 steps) to 78 s (3×3×3 k-mesh, 13 steps) on 4 vCPUs, summing to 2.4 min.", "r²SCAN relaxation (8 atoms, 100 k-points, 4 steps): 21 s on 16 vCPUs (AMD EPYC).", "B3LYP relaxation, 3 runs (8 atoms, 16 k-points): from 3.3 min (2 steps) to 30 min (24 steps) on 16 vCPUs, summing to 47 min.", "r²SCAN single point with band energies, 2 runs (8 atoms, 16 k-points): 35 s (bands at 26 k-points) and 45 s (bands at 37 k-points) on 4 vCPUs (Intel Xeon).", "B3LYP single point with band energies (8 atoms, 16 k-points, bands at 2 k-points): 98 s on 16 vCPUs (AMD EPYC).", "Together these used 13 vCPU-hours."]}}